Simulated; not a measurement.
{"formula": "CuFeSe2", "space_group": "P-42m", "property": "relaxed structure and ground state", "method": {"name": "optB88-vdW", "program": "VASP 6.6.1", "in_general": "The crystal is relaxed with density functional theory in VASP, a plane-wave PAW code, using optB88-vdW, a nonlocal van der Waals functional, with spin. DFT starts from a learned potential's guess (PET-MAD or PET-OMat) where that lies near the starting structure, and from the starting structure too where the guess goes far. A few collinear magnetic orders are tried wherever a moment survives, and the relaxation keeps the starting symmetry unless such an order lowers it. All this is at 0 K, for perfectly ordered crystals, without zero-point energy, spin–orbit coupling or a Hubbard U. VASP gives the energies, forces and stresses, and our own optimiser moves the atoms and the cell, with the stress corrected for the finite cutoff.", "caveats": ["This functional's exchange is a GGA's, which makes a magnetic insulator's gap far too narrow, or closes it. In our test rev-vdW-DF2 gave NiCl₂ 1.0 eV, where HSE06 gave 4.2.", "X-rays barely tell Cu from Fe. Here Fe is on two sites in equal numbers, as Mössbauer spectra show. The structure was published in P-42c, but lies within 0.1 Å of one in P-42m with half the cell."]}, "notes": ["This functional's exchange is a GGA's, which makes a magnetic insulator's gap far too narrow, or closes it. In our test rev-vdW-DF2 gave NiCl₂ 1.0 eV, where HSE06 gave 4.2."], "values": {"volume_Å3_per_atom": 20.9, "density_g_per_cm3": 5.51, "formation_energy_eV_per_atom": -0.273, "band_gap_eV": 0.24, "least_direct_gap_eV": 0.52, "magnetic_order": "antiferromagnetic", "net_spin_moment_μB_per_formula_unit": 0.0, "largest_atomic_spin_moment_μB": 2.71}, "structure": {"cell": {"a": 5.526, "c": 5.476}, "sites": [["Cu", "2e", 0.5, 0, 0], ["Fe", "1a", 0, 0, 0], ["Fe", "1c", 0, 0, 0.5], ["Se", "4n", 0.2497, 0.2497, 0.2627]], "relaxed_in": "optB88-vdW", "starting_structure": "a guess, made by exchanging Cu and Fe in an entry of the Crystallography Open Database", "before_relaxation": {"space_group": "P-42c", "cell": {"a": 5.53, "c": 11.049}, "sites": [["Fe", "2a", 0, 0, 0.25], ["Fe", "2e", 0, 0, 0], ["Cu", "4m", 0, 0.5, 0.0001], ["Se", "8n", 0.2487, 0.2597, 0.1254]]}}, "notes_on_the_results": {"notes": ["Relaxed CuFeSe₂: space group P-42m, 8 atoms in the primitive cell, 20.90 Å³ per atom, 5.51 g/cm³", "The crystal began in space group P-42c with 16 atoms in the primitive cell, and ended within 0.03 Å of this higher symmetry.", "Neighbours: Cu has 4 Se at 2.43 Å and 2 Fe at 2.76 Å [CuSe₄ tetrahedron]. Fe1 has 4 Se at 2.42 Å, 2 Fe at 2.74 Å and 4 Cu at 2.76 Å [FeSe₄ tetrahedron]. Fe2 has 4 Se at 2.34 Å and 2 Fe at 2.74 Å [FeSe₄ tetrahedron]. Se has 2 Fe at 2.34 and 2.42 Å and 2 Cu at 2.43 Å. The shortest Cu–Cu distance is 3.91 Å.", "DFT ends in this structure both from the starting structure and from a learned potential's guess.", "Formation energy: −0.273 eV per atom, from fcc Cu (space group Fm-3m), ferromagnetic bcc Fe (space group Im-3m) and trigonal Se (space group P3_121).", "Magnetism: antiferromagnetic, with no net moment. Spins are opposed in all of the Fe1–Fe2 pairs at 2.74 Å. The spins form alternating (112) layers, 2.2 Å apart. The moments within atomic spheres, whose radii are about 0.4 of each atom's shortest bond and so grow with it, are Fe2 ±2.68, Fe1 ±2.71 μB.", "This is the lowest state found from 28 collinear starts. On one structure close to the final one, rougher runs with fewer k-points give the states these energies in meV per Fe, by the share of pairs that are opposed: this order (all of Fe1–Fe2 at 2.74 Å and all of Fe2–Fe2 at 5.53 Å), −328; all of Fe1–Fe2 at 2.74 Å and none of Fe2–Fe2 at 5.53 Å, −316; half of Fe1–Fe2 at 2.74 Å and all of Fe2–Fe2 at 5.53 Å, −126; parallel, 0. With each relaxed and with the full k-points, this state lies 324 meV per Fe below parallel spins. The list leaves out further states, from −108 up.", "Band gap (optB88-vdW): 0.24 eV, indirect. The least direct gap is 0.52 eV. That is in the zone of the magnetic cell, which is twice as large as the crystal's primitive cell and folds its bands."]}, "run_times": {"this_calculation": ["The learned potential PET-OMat, first guess at the structure, which DFT may not use (16 atoms): 8 s on 4 vCPUs (Intel Xeon).", "VASP, optB88-vdW single point, 54 runs: from 35 s (16 atoms, 64 k-points, light settings) to 16 min (32 atoms, 32 k-points, spin-polarised, light settings) on 32 vCPUs, summing to 4.1 h.", "The learned potential PET-OMat, finite-difference Hessian to precondition DFT's relaxation, 16 runs: from 7 s (16 atoms) to 14 s (32 atoms) on 4 vCPUs, summing to 2.6 min.", "VASP, optB88-vdW relaxation, 16 runs: from 8.3 min (16 atoms, 64 k-points, 7 steps) to 59 min (32 atoms, 72 k-points, spin-polarised, 3 steps) on 32 vCPUs, summing to 7.1 h.", "VASP, optB88-vdW single point with band energies (16 atoms, 72 k-points, bands at 86 k-points, spin-polarised): 8.5 min on 32 vCPUs (Intel Xeon).", "Together these used 362 vCPU-hours."]}}